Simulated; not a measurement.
{"formula": "CeFe3B2", "space_group": "Cmmm", "property": "optical response and colour of a metal", "method": {"name": "r²SCAN", "program": "dft", "known_error": "In our tests on 21 metals, its reflectance near 633 nm missed the measured one by 4 percentage points in the median, but by 19 to 28 in copper, TiN and AuAl₂, and in an earlier test by 38 in VN."}, "notes": ["The spectrum is that of independent particles, without local fields or spin–orbit coupling. The free electrons' damping isn't calculated, but taken as 0.1 eV. The transitions between bands are smeared by 0.1 eV, and their lifetimes, which would smooth peaks and dips, are left out.", "A reflectance is a flat surface's at normal incidence, and the colour is that of its mirror reflection in daylight. They and ε are means over polarisations. The film is free-standing and has that mean ε, and the sunlight is AM1.5G. The sphere is far smaller than the wavelength, and a value for a range is a mean over photon energy.", "These are the figures of the magnetic order that is given, and can change much with that order. The plasma energy and colour can be far off if the moments are false. Correlation, which makes the electrons of a narrow f band heavier, is left out, so the real plasma energies are probably lower. r²SCAN misplaces the f levels of Ce, so the transitions from or to them are unreliable.", "The lowest plasmon is taken as the first energy at which ε₁ rises through zero with an ε₂ under 2, or under 5 if that zero is sharp. The strongest peak of energy loss can lie far higher. Over 8 eV ε₁ often grazes zero, so the plasmon can be many eV wide, and another zero could have counted. Its energy hasn't been tested against measurement.", "The remaining notes are on the crystal's structure and ground state.", "r²SCAN leaves the 4f electron of trivalent Ce at the Fermi level, which can make an insulator a metal. A partly filled 4f shell has several states in r²SCAN, and a calculation can end in one that is up to 0.1 eV per atom above the lowest. r²SCAN puts the magnetic metals Cr, Fe and Co too low in energy beside many of their compounds, so one that has been made can seem unstable, most of all where that element is among its competing phases.", "r²SCAN can give a metal moments that are too large, or that the real one lacks, and can choose the wrong order."], "values": {"unscreened_plasma_energy_of_free_electrons_eV": 3.27, "least_unscreened_plasma_energy_over_polarisations_eV": 2.77, "polarisation_of_plasmon_and_onset": "along c", "lowest_plasmon_eV": 14.06, "interband_onset_eV": null, "reflectance_percent": {"450 nm": 50, "550 nm": 54, "633 nm": 58, "650 nm": 58}, "permittivity_at_633_nm": {"ε1": -0.87, "ε2": 24}, "interband_ε2": {"0.5 eV": 52, "0.75 eV": 43, "1 eV": 36, "1.25 eV": 38, "1.5 eV": 32, "2 eV": 23, "3 eV": 14, "5 eV": 9.1}, "plasmonic_quality_−ε1/ε2_at_633_nm": 0.04, "colour_CIELAB": {"L*": 79, "a*": 1, "b*": 5, "C*": 5}, "sunlight_absorbed_by_an_opaque_piece_percent": 42, "daylight_through_a_10_nm_film_percent": 22, "width_of_hyperbolic_range_eV": 0.0, "absorption_of_a_small_sphere_in_water_um2_per_um3": {"400 to 700 nm": 14, "700 to 1350 nm": 4.2}, "mean_interband_ε2_from_800_to_2500_nm": 39}, "structure": {"cell": {"a": 4.984, "b": 9.406, "c": 2.954}, "sites": [["Ce", "2a", 0, 0, 0], ["Fe", "2c", 0.5, 0, 0.5], ["Fe", "4f", 0.25, 0.25, 0.5], ["B", "4i", 0, 0.3413, 0]], "relaxed_in": "r²SCAN", "starting_structure": "a calculated one, made by putting other elements into a structure from the Materials Project or the Crystallography Open Database and relaxing it with the learned potential PET-OMat"}, "ground_state": {"method": "r²SCAN", "program": "dft", "energy_above_hull_meV_per_atom": 100, "magnetic_order": "ferrimagnetic"}, "notes_on_the_results": {"notes": ["The free electrons' plasma energy is 3.27 eV (3.1 along a, 2.8 along b and 3.8 along c). The plasmon is given for light polarised along c, where the crystal conducts best. That polarisation's ε₁ first rises through zero at 1.02 eV, but with an ε₂ of 30 that is too damped to count as a plasmon. The lowest zero that is sharp, or has little loss, is the plasmon at 14.06 eV.", "For light polarised along c, the ε₂ of the transitions between bands is already over 1 at 0.3 eV, the lowest energy that is looked at, so no onset is given. A clear window, in which it stays under 1 just above the plasmon, is looked for only where the plasmon lies under 5 eV.", "At 633 nm, by axis, ε is −4.6 + 25i along a, 3.0 + 23i along b and −1.0 + 25i along c. Depending on the polarisation, it reflects 61% along a, 54% along b and 58% along c, a contrast of 6 points by the unrounded values.", "The absorption of a small sphere of it in water has no strong, clear peak between 0.5 and 5 eV, but rises to 49 μm² per μm³ by 5 eV. The sphere's plasmon needs ε₁ near −3.5 and a small ε₂.", "From 2.62 eV to 7.38 eV, ε₁ is negative for one polarisation and positive for another, and that is the widest of several such stretches. But to count as hyperbolic it has to be larger in size than ε₂ in both, and no such range is 0.05 eV wide. Within that stretch it comes nearest at 6.56 eV, where ε is −0.42 + 6.1i along a, 1.4 + 6.5i along b and −3.4 + 9.3i along c.", "The remaining notes are on the crystal's structure and ground state.", "The crystal's relaxation began in space group P6/mmm with 6 atoms in the primitive cell, and didn't keep that symmetry."]}, "run_times": {"this_property": ["r²SCAN single point with independent-particle optics (6 atoms, 1,248 k-points, 51 empty bands, k·p interpolation between the k-points, spin-polarised): 29 min on 4 vCPUs (Intel Xeon)."]}}